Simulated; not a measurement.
{"formula": "BaZnBe2(BO3)2F2", "space_group": "P-3", "property": "effective masses", "method": {"name": "r²SCAN without spin–orbit coupling or phonons, as the bare bands' conductivity masses, averaged over each edge's carriers at 300 K", "program": "The DFT code and BoltzTraP2 26.3.1", "known_error": "In our tests against HSE06 with spin–orbit coupling, r²SCAN's mean masses were 8% off for the electrons of 12 semiconductors and 13% off for the holes of nine, which were mostly too light."}, "notes": ["A carrier's mass is the harmonic mean over directions.", "The distance to the next band is the least at one k-point, among the states within 0.1 eV of the edge.", "Values are capped at 50 mₑ. A heavier mass is only rough, and the interpolation's noise can make it far too light.", "The remaining notes are on the crystal's structure and ground state.", "The gap in r²SCAN is typically 20 to 30% too narrow, by our tests."], "structure": {"cell": {"a": 4.598, "c": 7.686}, "sites": [["Ba", "1a", 0, 0, 0], ["Zn", "1b", 0, 0, 0.5], ["Be", "2d", "1/3", "2/3", 0.2758], ["B", "2d", "1/3", "2/3", 0.6715], ["O", "6g", 0.0263, 0.375, 0.6719], ["F", "2d", "1/3", "2/3", 0.0652]], "relaxed_in": "r²SCAN", "starting_structure": "a calculated one from the Open Quantum Materials Database"}, "values": {"electron_mass_mₑ": 0.62, "electron_masses_by_direction_mₑ": {"in the ab plane": 0.59, "along c": 0.69}, "electron_density_of_states_mass_mₑ": 0.6, "effective_density_of_conduction_states_at_300_K_per_cm3": 1.2e+19, "conduction_bottom_at": "Γ", "distance_to_the_next_conduction_band_eV": 1.11, "hole_mass_mₑ": 2.9, "hole_masses_by_direction_mₑ": {"in the ab plane": 1.9, "along c": "over 50"}, "hole_density_of_states_mass_mₑ": 9.3, "effective_density_of_valence_states_at_300_K_per_cm3": 7.1e+20, "valence_top_at": "L", "distance_to_the_next_valence_band_eV": 0.13}, "ground_state": {"method": "r²SCAN", "program": "dft", "energy_above_hull_meV_per_atom": 0, "magnetic_order": "none"}, "notes_on_the_results": {"notes": ["Holes, whose edge lies at L: 1.92 mₑ in the ab plane and 210 along c, with a harmonic mean of 2.87. Their density-of-states mass, with all bands and valleys, is 9.27 mₑ. At the edge's own wavevector, the next band lies 0.25 eV lower. Among the states within 0.1 eV of the edge, that vertical distance falls to about 0.13 eV."]}, "run_times": {"this_property": ["r²SCAN single point with band energies (14 atoms, 75 k-points, bands at 78 k-points): 15 s on 4 vCPUs (AMD EPYC).", "r²SCAN single point with band energies, 4 runs (14 atoms, 75 k-points): from 6 s (bands at 288 k-points) to 12 s (bands at 320 k-points) on 16 vCPUs (AMD EPYC), summing to 34 s.", "BoltzTraP2, band interpolation and Boltzmann transport (14 atoms, 5 bands, 593 irreducible k-points): 9 s on 4 vCPUs (AMD EPYC).", "Together these used 11 vCPU-minutes."]}}